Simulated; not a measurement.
{"formula": "C44H32O2P2", "space_group": "C2", "property": "electric field gradients and quadrupole couplings", "method": {"name": "r²SCAN+rVV10", "program": "dft", "known_error": "In our tests on 74 crystals, 83 quadrupole couplings of various elements lay typically 10% from the measured ones, and within 25% four times in five, though small ones can be far off."}, "notes": ["The gradients are for atoms at rest. Vzz is the tensor's principal value of largest size. A coupling is the size of eQVzz/h, for the isotope's tabulated quadrupole moment Q (Stone, IAEA, INDC(NDS)-0833, 2021). A site's number counts its element's sites in the structure's order.", "Our tests had no ²H. Where water or a CH₃, NH₃ or NH₄ group turns, a measured coupling is an average, and can be far smaller.", "The remaining notes are on the crystal's structure and ground state.", "In a crystal of molecules, the gap in r²SCAN+rVV10 was typically 35 to 45% narrower than by G₀W₀ in our tests."], "caution": "Some of these results are doubtful; see the notes after them.", "structure": {"cell": {"a": 17.994, "b": 9.967, "c": 12.124, "beta": 131.14}, "sites": [["C", "4c", 0.0121, 0, 0.1727], ["C", "4c", 0.022, 0.367, 0.1512], ["C", "4c", 0.023, 0.795, 0.2883], ["C", "4c", 0.035, 0.4607, 0.0811], ["C", "4c", 0.0448, 0.8449, 0.7023], ["C", "4c", 0.0528, 0.8734, 0.2282], ["C", "4c", 0.0582, 0.0491, 0.8218], ["C", "4c", 0.0847, 0.9722, 0.7559], ["C", "4c", 0.0883, 0.3564, 0.3049], ["C", "4c", 0.1191, 0.545, 0.1657], ["C", "4c", 0.1319, 0.5616, 0.621], ["C", "4c", 0.1375, 0.6409, 0.1001], ["C", "4c", 0.1367, 0.5157, 0.734], ["C", "4c", 0.1706, 0.4365, 0.3883], ["C", "4c", 0.189, 0.5311, 0.3217], ["C", "4c", 0.2011, 0.6539, 0.6511], ["C", "4c", 0.2089, 0.2027, 0.6622], ["C", "4c", 0.211, 0.5601, 0.8765], ["C", "4c", 0.2187, 0.1519, 0.0925], ["C", "4c", 0.2211, 0.7187, 0.1843], ["C", "4c", 0.2253, 0.2, 0.2068], ["C", "4c", 0.2248, 0.1109, 0.595], ["H", "4c", 0.0345, 0.0602, 0.1243], ["H", "4c", 0.0527, 0.6947, 0.3273], ["H", "4c", 0.067, 0.7851, 0.6537], ["H", "4c", 0.0751, 0.2813, 0.355], ["H", "4c", 0.0745, 0.526, 0.5099], ["H", "4c", 0.0842, 0.6535, 0.9821], ["H", "4c", 0.0839, 0.4428, 0.7127], ["H", "4c", 0.1064, 0.8351, 0.2222], ["H", "4c", 0.137, 0.0112, 0.7473], ["H", "4c", 0.1425, 0.2635, 0.5984], ["H", "4c", 0.172, 0.2719, 0.1849], ["H", "4c", 0.1713, 0.0965, 0.4771], ["H", "4c", 0.1983, 0.6912, 0.5645], ["H", "4c", 0.2236, 0.4262, 0.5066], ["H", "4c", 0.2146, 0.5213, 0.9637], ["H", "4c", 0.2337, 0.793, 0.1329], ["P", "4c", 0.1208, 0.2092, 0.9039], ["O", "4c", 0.053, 0.2778, 0.9369]], "relaxed_in": "r²SCAN+rVV10", "starting_structure": "a measured one from the Crystallography Open Database"}, "values": {"sites": {"C1": {"Vzz_1e21_V_per_m2": 2.91, "asymmetry": 0.09}, "C2": {"Vzz_1e21_V_per_m2": -3.53, "asymmetry": 0.47}, "C3": {"Vzz_1e21_V_per_m2": 3.04, "asymmetry": 0.17}, "C4": {"Vzz_1e21_V_per_m2": 1.41, "asymmetry": 0.71}, "C5": {"Vzz_1e21_V_per_m2": 3.25, "asymmetry": 0.04}, "C6": {"Vzz_1e21_V_per_m2": 3.16, "asymmetry": 0.05}, "C7": {"Vzz_1e21_V_per_m2": 2.48, "asymmetry": 0.41}, "C8": {"Vzz_1e21_V_per_m2": 2.91, "asymmetry": 0.11}, "C9": {"Vzz_1e21_V_per_m2": 2.16, "asymmetry": 0.44}, "C10": {"Vzz_1e21_V_per_m2": 2.76, "asymmetry": 0.17}, "C11": {"Vzz_1e21_V_per_m2": 2.88, "asymmetry": 0.19}, "C12": {"Vzz_1e21_V_per_m2": 2.8, "asymmetry": 0.27}, "C13": {"Vzz_1e21_V_per_m2": 2.91, "asymmetry": 0.13}, "C14": {"Vzz_1e21_V_per_m2": 2.97, "asymmetry": 0.14}, "C15": {"Vzz_1e21_V_per_m2": 2.59, "asymmetry": 0.12}, "C16": {"Vzz_1e21_V_per_m2": 3.06, "asymmetry": 0.13}, "C17": {"Vzz_1e21_V_per_m2": 2.74, "asymmetry": 0.22}, "C18": {"Vzz_1e21_V_per_m2": 2.76, "asymmetry": 0.09}, "C19": {"Vzz_1e21_V_per_m2": 2.54, "asymmetry": 0.46}, "C20": {"Vzz_1e21_V_per_m2": 3.22, "asymmetry": 0.15}, "C21": {"Vzz_1e21_V_per_m2": 3.08, "asymmetry": 0.21}, "C22": {"Vzz_1e21_V_per_m2": 2.92, "asymmetry": 0.28}, "H1": {"Vzz_1e21_V_per_m2": 2.85, "asymmetry": 0.06, "isotope": "2H", "quadrupole_coupling_size_MHz": 0.197, "highest_NQR_line_MHz": 0.15}, "H2": {"Vzz_1e21_V_per_m2": 2.88, "asymmetry": 0.05, "isotope": "2H", "quadrupole_coupling_size_MHz": 0.199, "highest_NQR_line_MHz": 0.152}, "H3": {"Vzz_1e21_V_per_m2": 2.86, "asymmetry": 0.06, "isotope": "2H", "quadrupole_coupling_size_MHz": 0.198, "highest_NQR_line_MHz": 0.151}, "H4": {"Vzz_1e21_V_per_m2": 2.9, "asymmetry": 0.08, "isotope": "2H", "quadrupole_coupling_size_MHz": 0.2, "highest_NQR_line_MHz": 0.154}, "H5": {"Vzz_1e21_V_per_m2": 2.9, "asymmetry": 0.07, "isotope": "2H", "quadrupole_coupling_size_MHz": 0.2, "highest_NQR_line_MHz": 0.153}, "H6": {"Vzz_1e21_V_per_m2": 2.85, "asymmetry": 0.07, "isotope": "2H", "quadrupole_coupling_size_MHz": 0.197, "highest_NQR_line_MHz": 0.151}, "H7": {"Vzz_1e21_V_per_m2": 2.87, "asymmetry": 0.07, "isotope": "2H", "quadrupole_coupling_size_MHz": 0.198, "highest_NQR_line_MHz": 0.152}, "H8": {"Vzz_1e21_V_per_m2": 2.85, "asymmetry": 0.06, "isotope": "2H", "quadrupole_coupling_size_MHz": 0.197, "highest_NQR_line_MHz": 0.151}, "H9": {"Vzz_1e21_V_per_m2": 2.82, "asymmetry": 0.07, "isotope": "2H", "quadrupole_coupling_size_MHz": 0.195, "highest_NQR_line_MHz": 0.149}, "H10": {"Vzz_1e21_V_per_m2": 2.91, "asymmetry": 0.07, "isotope": "2H", "quadrupole_coupling_size_MHz": 0.201, "highest_NQR_line_MHz": 0.154}, "H11": {"Vzz_1e21_V_per_m2": 2.89, "asymmetry": 0.06, "isotope": "2H", "quadrupole_coupling_size_MHz": 0.2, "highest_NQR_line_MHz": 0.153}, "H12": {"Vzz_1e21_V_per_m2": 2.83, "asymmetry": 0.08, "isotope": "2H", "quadrupole_coupling_size_MHz": 0.196, "highest_NQR_line_MHz": 0.151}, "H13": {"Vzz_1e21_V_per_m2": 2.87, "asymmetry": 0.06, "isotope": "2H", "quadrupole_coupling_size_MHz": 0.199, "highest_NQR_line_MHz": 0.152}, "H14": {"Vzz_1e21_V_per_m2": 2.84, "asymmetry": 0.07, "isotope": "2H", "quadrupole_coupling_size_MHz": 0.196, "highest_NQR_line_MHz": 0.15}, "H15": {"Vzz_1e21_V_per_m2": 2.84, "asymmetry": 0.08, "isotope": "2H", "quadrupole_coupling_size_MHz": 0.196, "highest_NQR_line_MHz": 0.151}, "H16": {"Vzz_1e21_V_per_m2": 2.86, "asymmetry": 0.06, "isotope": "2H", "quadrupole_coupling_size_MHz": 0.197, "highest_NQR_line_MHz": 0.151}, "P": {"Vzz_1e21_V_per_m2": -15.7, "asymmetry": 0.88}, "O": {"Vzz_1e21_V_per_m2": 16.0, "asymmetry": 0.53, "Vzz_axis": "at 21° to its shortest bond (to C)", "isotope": "17O", "quadrupole_coupling_size_MHz": 9.92, "highest_NQR_line_MHz": 2.83}}}, "ground_state": {"method": "r²SCAN+rVV10", "program": "dft", "energy_above_hull_meV_per_atom": 193, "magnetic_order": "none"}, "notes_on_the_results": {"notes": ["By Löwdin's projections, O's p orbital along the axis of Vzz holds 1.33 electrons, and the two across it 1.76 each on average. These counts move charge from anions to cations, so they compare only between sites with like neighbours, and to about 0.03 electron. In our tests such counts followed large changes of a gradient, but not always those of about 10%.", "Where the asymmetry is near 1, Vzz's sign and axis say little."]}, "run_times": {"this_property": ["r²SCAN+rVV10 single point with electric field gradients (80 atoms, 45 k-points): 66 s on 16 vCPUs (Intel Xeon).", "r²SCAN+rVV10 single point (80 atoms, 45 k-points): 58 s on 16 vCPUs (Intel Xeon).", "Together these used 33 vCPU-minutes."]}}